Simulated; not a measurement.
{"formula": "MgWO4", "space_group": "P2/c", "property": "the thermal expansion, the Grüneisen parameter, and the volume and bulk modulus when warm", "method": {"name": "quasi-harmonic phonons, starting from the crystal as relaxed in r²SCAN", "program": "The DFT code; the learned potential PET-OMAD; the learned potential PET-MAD; the learned potential PET-OMat", "settings": {"functional": "PBEsol", "axes": false}, "run_in": "PBEsol", "by_quantity": ["bulk modulus: PBEsol, Reuss's bound at 300 K, on the crystal relaxed again in that", "Grüneisen parameter: PBEsol, quasi-harmonic to first order, at 300 K, on the crystal relaxed again in that", "heat capacity: PBEsol, quasi-harmonic to first order, at constant pressure, with the electrons' part, if any, at 300 K, on the crystal relaxed again in that", "linear thermal expansion: PBEsol, quasi-harmonic to first order, at 300 K, on the crystal relaxed again in that; a mean over directions", "mean linear thermal expansion: PBEsol, quasi-harmonic to first order, on the crystal relaxed again in that; a mean over directions"], "in_general": "Phonons at a few wavevectors are calculated with the crystal pulled and pushed, after relaxing it in the chosen functional. Grüneisen's relation gives the expansion, at the volume of 0 K. Further anharmonicity and magnetic disorder are left out. For 50 simple crystals at 300 K, PBEsol and r²SCAN were typically 5–10% off measurement, and one time in ten a quarter off (Adachi, 2009; Corruccini and Gniewek, 1961; others). The DFT code gives the forces and stresses. Our own scripts take the compliance and the phonons by finite differences, and sum over the modes. Learned potentials, on structures that they relaxed, usually guide the choice of wavevectors and swelling.", "caveats": ["Learned potentials only chose its wavevectors and screened its stability.", "This first-order formula was chosen here over the full quasi-harmonic one because it matched measured expansions better, and this crystal may have been among those compared."]}, "caution": "Some of these results are doubtful; see the notes after them.", "values": {"mean_linear_thermal_expansion_at_300_K_by_PBEsol_in_10⁻⁶/K": 7.9, "mean_linear_thermal_expansion_from_300_to_1000_K_by_PBEsol_in_10⁻⁶/K": 9.4, "mean_Grüneisen_parameter_at_300_K_by_PBEsol": 1.17, "thermal_pressure_coefficient_at_300_K_by_PBEsol_in_MPa/K": 3.23, "Reuss_bulk_modulus_at_300_K_by_PBEsol_in_GPa": "134.6 (and 141.9 at 0 K without vibrations)", "heat_capacity_at_constant_pressure_at_300_K_by_PBEsol_in_J/(K·mol_of_atoms)": 18.5, "volume_at_300_K_with_vibrations_by_PBEsol_in_Å³_per_atom": "11.07 (and 10.94 without them)", "mean_linear_thermal_expansion_at_300_K_in_the_full_quasi-harmonic_approximation_by_PBEsol_in_10⁻⁶/K": 8.2, "share_of_the_positive_part_of_the_expansion_at_300_K_that_modes_with_a_negative_Grüneisen_parameter_cancel_by_PBEsol_in_%": 0}, "structure": {"cell": {"a": 4.685, "b": 5.687, "c": 4.923, "beta": 90.5}, "sites": [["Mg", "2e", 0, 0.1712, 0.25], ["W", "2f", 0.5, 0.6827, 0.25], ["O", "4g", 0.243, 0.1229, 0.5995], ["O", "4g", 0.284, 0.3925, 0.0634]], "relaxed_in": "r²SCAN", "starting_structure": "a measured one from the Crystallography Open Database"}, "notes_on_the_results": {"notes": ["Thermal expansion, quasi-harmonic to first order, in the DFT code with PBEsol, after relaxing the crystal again in that method, to 10.94 Å³ per atom. The phonons are frozen waves at 2 special wavevectors, in supercells of up to 24 atoms, with the crystal pulled and pushed by up to 0.8%. The wavevectors were chosen by the learned potentials PET-OMAD and PET-MAD, which give 7.4 and 8.8 × 10⁻⁶/K for the mean coefficient, on structures that the potentials relaxed and DFT didn't. In our tests such a set typically missed a denser one's mean coefficient by 1%, and one time in ten by 4%.", "At 300 K the mean linear coefficient is 7.9 × 10⁻⁶/K. The mean coefficient is 3.0 at 100 K, 6.2 at 200 K, 8.7 at 400 K, 9.2 at 500 K, 9.7 at 700 K, 10.0 at 1000 K and 10.1 at 1300 K, and averages 9.4 from 300 to 1000 K. The modes and the stiffness are kept as at 0 K, so a real crystal's coefficient usually rises further when hot.", "At 300 K the coefficient is the mean Grüneisen parameter, 1.17, times the heat capacity, 2.76 J/(K cm³), over three times the bulk modulus, 137.0 GPa by Reuss's bound, all at the volume that zero-point motion gives at 0 K. The first two multiply to the thermal pressure coefficient, by which the pressure rises at fixed volume: 3.23 MPa/K. The full quasi-harmonic approximation, which lets the crystal soften as it swells and here, as a simplification, takes each frequency as a straight line in the strain, gives 8.2 × 10⁻⁶/K, and in insulators tends to overshoot.", "The lowest third of the modes, at 179 cm⁻¹ on average and with 43% of their kinetic energy on W, have a Grüneisen parameter of 1.09, and add 3.1 × 10⁻⁶/K to the mean coefficient. For the middle third (340 cm⁻¹, 64% on O) those are 1.36 and 3.3, and for the highest (668 cm⁻¹, 94% on O) 1.00 and 1.4. In our test, a finer set of wavevectors typically moved such a parameter by under 0.1, but by up to 0.4, and a frequency by up to 6%. Modes with a negative Grüneisen parameter cancel under 1% of what the rest adds.", "Zero-point motion changes the static crystal's volume by +0.79%, and warming to 300 K by a further +0.39%, which makes 11.07 Å³ per atom. That takes the bulk modulus from the static crystal's 141.9 GPa to 134.6. The heat capacity at 300 K is 18.3 J/(K·mol of atoms) at constant volume, and 18.5 at constant pressure.", "The calculated modes' frequencies follow, in cm⁻¹ at the volume of 0 K, with each one's Grüneisen parameter under an even pressure in brackets. At q = (1/2, 0, 0), which stands for 50.0% of the zone: 82 (0.86), 84 (2.47), 84 (3.18), 132 (1.69), 153 (0.93), 183 (1.56), 204 (1.01), 211 (0.55), 224 (1.08), 255 (0.89), 261 (1.10), 264 (0.47), 266 (0.39), 285 (−0.24), 291 (2.18), 294 (2.08), 303 (1.88), 330 (0.80), 336 (0.81), 343 (2.01), 378 (1.29), 394 (1.56), 432 (1.19), 447 (0.85), 449 (1.46), 456 (1.88), 509 (0.95), 545 (0.98), 615 (0.84), 675 (0.79), 675 (0.96), 682 (0.76), 762 (0.78), 867 (0.70), 872 (0.65), 897 (0.66). At q = (1/2, 1/2, 0), which stands for 50.0% of the zone: 87 (0.42), 93 (0.38), 96 (0.68), 104 (1.65), 152 (0.85), 194 (0.36), 194 (0.65), 225 (2.52), 246 (0.03), 248 (1.57), 256 (0.36), 265 (0.78), 279 (1.73), 283 (1.27), 287 (1.81), 311 (2.58), 313 (0.72), 325 (2.24), 330 (1.27), 347 (0.93), 369 (1.33), 400 (1.39), 407 (1.84), 420 (0.68), 454 (1.28), 478 (1.47), 494 (0.95), 552 (0.94), 625 (0.88), 672 (0.97), 678 (0.76), 687 (0.78), 773 (0.69), 848 (0.60), 874 (0.70), 893 (0.69). Here q is in the reciprocal axes of the conventional cell.", "In DFT the crystal is stable at the wavevectors that were calculated, near the volume that zero-point motion gives it, and hasn't been tested elsewhere. It is stable throughout the zone in the learned potentials PET-OMAD, PET-MAD and PET-OMat, on structures that the potentials relaxed and DFT didn't. Left out are defects, melting and other changes of phase, and any anharmonicity beyond the modes' shift with strain."], "on_the_method": {"caveats": ["The wavevectors were chosen by the learned potentials PET-OMAD and PET-MAD, which give 7.4 and 8.8 × 10⁻⁶/K for the mean coefficient, on structures that the potentials relaxed and DFT didn't. In our tests such a set typically missed a denser one's mean coefficient by 1%, and one time in ten by 4%.", "For the middle third (340 cm⁻¹, 64% on O) those are 1.36 and 3.3, and for the highest (668 cm⁻¹, 94% on O) 1.00 and 1.4. In our test, a finer set of wavevectors typically moved such a parameter by under 0.1, but by up to 0.4, and a frequency by up to 6%."]}}, "run_times": {"this_calculation": ["PBEsol single point, 66 runs: from 2 s (12 atoms, 72 k-points) to 50 s (24 atoms, 60 k-points) on 4 vCPUs, summing to 22 min.", "PBEsol relaxation (12 atoms, 72 k-points, 8 steps): 18 s on 4 vCPUs (Intel Xeon).", "The learned potential PET-OMAD, relaxation, and quasi-harmonic phonons in supercells (12-atom unit cell): 78 s on 4 vCPUs (AMD EPYC).", "The learned potential PET-MAD, relaxation, and quasi-harmonic phonons in supercells (12-atom unit cell): 1.8 min on 4 vCPUs (AMD EPYC).", "The learned potential PET-OMat, relaxation, and quasi-harmonic phonons in supercells (12-atom unit cell): 77 s on 4 vCPUs (AMD EPYC).", "Together these used 1.8 vCPU-hours."]}}